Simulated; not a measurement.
{"formula": "Sr4CrNb3O12", "space_group": "Im-3m", "property": "electric field gradients and quadrupole couplings", "method": {"name": "r²SCAN+U (U = 1 eV on Cr)", "program": "dft", "known_error": "In our tests on 74 crystals, none a known magnet or with a U, 83 quadrupole couplings lay typically 10% from the measured ones, but small ones can be far off, and in four salts with nearly degenerate d orbitals Fe's Mössbauer splittings were mostly 1.6 to 3 times too large."}, "notes": ["The gradients are for atoms at rest. Vzz is the tensor's principal value of largest size. A coupling is the size of eQVzz/h, for the isotope's tabulated quadrupole moment Q (Stone, IAEA, INDC(NDS)-0833, 2021). A site's number counts its element's sites in the structure's order.", "The gradients are those of the magnetic state, whose order, uneven filling of the orbitals or slight distortion can give a site a gradient or an asymmetry that the structure's symmetry forbids. Where it makes a site's atoms differ, the largest is given. An NQR line leaves out the hyperfine field of that order, which would split it.", "The remaining notes are on the crystal's structure and ground state.", "r²SCAN+U can choose the wrong magnetic order, or give one to a crystal that really has none."], "caution": "Some of these results are doubtful; see the notes after them.", "values": {"sites": {"Sr": {"Vzz_1e21_V_per_m2": -1.94, "asymmetry": 0.0, "isotope": "87Sr", "quadrupole_coupling_size_MHz": 14.3, "highest_NQR_line_MHz": 2.38}, "Cr": {"Vzz_1e21_V_per_m2": 0.0}, "Nb": {"Vzz_1e21_V_per_m2": 0.96, "asymmetry": 0.0, "Vzz_axis": "along ⟨100⟩ (towards a neighbouring O)", "isotope": "93Nb", "quadrupole_coupling_size_MHz": 7.46, "highest_NQR_line_MHz": 1.24}, "O1": {"Vzz_1e21_V_per_m2": -0.01}, "O2": {"Vzz_1e21_V_per_m2": 2.11, "asymmetry": 0.0, "isotope": "17O", "quadrupole_coupling_size_MHz": 1.31, "highest_NQR_line_MHz": 0.392}}}, "structure": {"cell": {"a": 7.994}, "sites": [["Sr", "8c", 0.25, 0.25, 0.25], ["Cr", "2a", 0, 0, 0], ["Nb", "6b", 0, 0.5, 0.5], ["O", "12d", 0.25, 0, 0.5], ["O", "12e", 0.2496, 0, 0]], "relaxed_in": "r²SCAN+U (U = 1 eV on Cr)", "starting_structure": "a calculated one from the Alexandria database"}, "ground_state": {"method": "r²SCAN+U", "program": "dft", "energy_above_hull_meV_per_atom": 27, "magnetic_order": "ferrimagnetic"}, "notes_on_the_results": {"notes": ["Among the atoms of Nb, Vzz lies along 3 different directions.", "By Löwdin's projections, Nb's d orbitals hold 3.30 electrons, and dxy + dx²−y² − (dxz + dyz)/2 − dz² is +0.05, with z along the axis of Vzz. These counts move charge from anions to cations, so they compare only between sites with like neighbours, and to about 0.03 electron. A positive imbalance makes Vzz more positive, but uneven p orbitals, which aren't counted, often outweigh it.", "At Sr, O1 and O2, a coarser mesh of k-points may change the gradient by up to a quarter, or by 0.04 × 10²¹ V/m² where it is small.", "At O1 the asymmetry comes out as 0.00, and 17O's coupling and highest NQR line as 0.0089 and 0.0027 MHz. Only Vzz is given as a value, and it shows only that the gradient is near zero, since in a metal so small a one may be mostly the k-mesh's noise.", "The remaining notes are on the crystal's structure and ground state.", "The lowest calculated mixture of competing phases rests on the fitted energy of Cr, with which that metal's compounds are usually off by 0.1 eV for each of its atoms, and seldom by over 0.3. Alloys and other metal-rich compounds of Cr are left out in r²SCAN+U, and one of them might lower the mixture.", "The electrons with a U may settle in several states, and this is the lowest that a search found in this cell.", "The ground state's Fermi level lies about 1.0 eV above a gap of about 1.5 eV, with 2 electrons between them for every 20 atoms.", "The crystal comes out as a metal with its U, which suits insulators: a U favours moments, and an order of charges or orbitals that would open a gap can be missed."]}, "run_times": {"this_property": ["r²SCAN+U single point with electric field gradients, 2 runs (20 atoms, spin-polarised): 12 s (7×7×7 k-mesh) and 24 s (9×9×9 k-mesh) on 16 vCPUs.", "r²SCAN+U single point (20 atoms, 7×7×7 k-mesh, spin-polarised): 18 s on 16 vCPUs (AMD EPYC).", "Together these used 14 vCPU-minutes."]}}